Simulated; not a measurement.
{"formula": "Sc4Si2C", "space_group": "C2/m", "property": "band gap", "method": {"name": "HSE06, without phonons or spin–orbit coupling", "program": "dft", "known_error": "In our tests HSE06 closed several narrow gaps, of up to 0.3 eV, and an optical one of 0.75 eV. A zero can also be false where the real crystal has a lower symmetry."}, "caution": "Some of these results are doubtful; see the notes after them.", "values": {"band_gap_eV": 0.0}, "structure": {"cell": {"a": 10.645, "b": 3.646, "c": 7.596, "beta": 123.92}, "sites": [["Sc", "4i", 0.0844, 0, 0.3461], ["Sc", "4i", 0.341, 0, 0.9302], ["Si", "4i", 0.3763, 0, 0.3449], ["C", "2a", 0, 0, 0]], "relaxed_in": "r²SCAN", "starting_structure": "a calculated one from the Alexandria database"}, "ground_state": {"method": "r²SCAN", "program": "dft", "energy_above_hull_meV_per_atom": 96, "band_gap_eV": 0.0, "magnetic_order": "ferromagnetic", "kind_of_order_is_decided_in_this_method": false}, "notes_on_the_results": {"notes": ["HSE06 loses the moments that r²SCAN has, so its result is for a state without any.", "The remaining notes are on the crystal's structure and ground state.", "DFT often gives a metal weak moments that the real one lacks, so this one's may not be real."]}, "run_times": {"this_property": ["HSE06 single point with band energies (7 atoms, 135 k-points, bands at 16 k-points, spin-polarised): 62 s on 16 vCPUs (AMD EPYC)."]}}